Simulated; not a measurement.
{"formula": "Rb2NbCl6", "space_group": "I4/mmm", "property": "altermagnetism and spin splitting", "method": {"name": "r²SCAN+rVV10", "program": "dft", "known_error": "Its classing of a given order agreed with a second analysis for all 137 antiferromagnets in our tests, so it is as sure as the calculated order and structure."}, "notes": ["In the calculated order, spins are opposed in half of the Nb–Nb pairs at 6.97 Å and in all at 7.22 Å. The real crystal's pattern can be another.", "The remaining notes are on the crystal's structure and ground state.", "Without a U, the gap in r²SCAN+rVV10 of a compound with moments on an open d shell can be several times too narrow.", "r²SCAN+rVV10 can choose the wrong magnetic order, or give one to a crystal that really has none."], "values": {"is_altermagnet": false, "largest_spin_moment_within_a_sphere_μB": 0.61}, "structure": {"cell": {"a": 7.217, "c": 9.487}, "sites": [["Rb", "4d", 0, 0.5, 0.25], ["Nb", "2a", 0, 0, 0], ["Cl", "4e", 0, 0, 0.2507], ["Cl", "8h", 0.2393, 0.2393, 0]], "relaxed_in": "r²SCAN+rVV10", "starting_structure": "a calculated one from the Materials Project"}, "ground_state": {"method": "r²SCAN+rVV10", "program": "dft", "energy_above_hull_meV_per_atom": 0, "magnetic_order": "antiferromagnetic"}, "notes_on_the_results": {"notes": ["It isn't an altermagnet, since a translation takes one spin's atoms to the other's, which makes the two spins' bands the same at every k-point. None of the orders that were searched is one."]}}